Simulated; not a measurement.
{"step": "Ta((CH3)3CN)(NH3)* → Ta(NH3)* + (CH3)3CN*", "face": "ε-TaN(10-11)", "about": "Part of a network of reactions for the thermal atomic layer deposition of TaN on itself. The slab was cut from the crystal at rev-vdW-DF2's lattice (a = 5.210, c = 2.913 Å), and is 9.2 Å thick, with its lowest 58% of atoms held and N outermost. In rev-vdW-DF2 it had the lowest surface energy of 12 endings with the film's own formula, of 4 low-index faces that aren't polar, each in its smallest cell. In rev-vdW-DF2's tests of this slab with Cl, CO and an adatom, a finer k-mesh than the energies' moved an energy of adsorption by up to 0.02 eV (0.7%), a wider cell (where the site was the same) by 0.006 eV (0.3%), and more held layers by 0.03 eV (1.1%), where the percentages are of those energies' mean size. Vibrations are taken on a rigid slab, so by the reduced mass the stretch of a bond to one of its N, other than H's, can be a quarter or more too low. The film is taken to be this form of the crystal, though it may grow in another, or be amorphous.", "method": "Plane-wave PAW DFT in our DFT code. rev-vdW-DF2 made the structures and vibrations, from starts that learned potentials proposed, and r²SCAN+rVV10, optB88-vdW and RPBE are single points on those structures. optB88-vdW is close kin to rev-vdW-DF2, so their agreement shows little, and RPBE has no dispersion, so it binds large fragments too weakly. A star marks what is adsorbed. Each fragment is alone in its cell on a clean face, where a film that grows is crowded and rough. Energies are electronic, with no zero-point energy unless they say so. The slab is Ta48N48, with its lowest 56 atoms held, in a cell of 1.12 nm² by 27.5 Å, with a dipole correction. Its k-mesh is 2×2 shifted for structures and 3×3 shifted for energies, which are extrapolated from a Gaussian smearing of 0.2 eV. Each energy had a search for lower electronic states. rev-vdW-DF2's also tested for a magnet, and the other methods have spin only where it found one. Wavenumbers are with the slab held still, so by the reduced mass the stretch of a bond to one of its atoms is too low, by up to about half where that atom is much the lighter. Reactants and products are each at their lowest found, and apart, from runs that aren't among those timed here. Atoms count as bonded within 1.22 times the sum of their covalent radii plus 0.1 Å, and hollows of different stacking aren't told apart.", "search": "The learned potential PET-MAD began 18 scans and 40 guesses with the bonds half made, and refined the lowest, which it also tried at 24 other places. Another learned potential climbed from 32 copies of the lowest tops. DFT tried 2 of the lowest paths, and a lower one may exist. Moves between sites and conformers are taken to be faster than the step. One calculator jumped between all these structures, which is the likely cause of any warning on its trajectory's energy.", "known_errors": ["Against 15 barriers of small molecules on Ru, Rh, Ir and NiAl, derived from measurements (three are those of functionals that match molecular beams, one of them RPBE), the mean absolute error was 0.41 eV (46% of the mean size) in rev-vdW-DF2, 0.50 (55%) in r²SCAN+rVV10, 0.35 (39%) in optB88-vdW and 0.16 (18%) in RPBE. On average rev-vdW-DF2 put the 7 from the gas 0.56 eV (77%) too low, the 5 splittings on the surface 0.29 eV (31%) too low and the 3 recombinations 0.28 eV (22%) too high. In rev-vdW-DF2, 29 differences between them of over 0.2 eV (0.87 on average) were 58% off, and 86% had the right sign. So rev-vdW-DF2 missed our pass mark (0.2 eV and 25%, with differences under 50% off and 85% right in sign). RPBE met it. Trends between faces are barely tested. No measured case had a halogen, a precursor or a large ligand, or was on Mo or a silicide.", "In all 26 whole reactions that were checked against tabulated enthalpies (of metal halides, carbonyls and RuO₄), all four methods put the way from the gaseous precursor to the film too far uphill, by a mean 1.6 to 1.9 eV a molecule (47% to 57% of the mean size). Their spread doesn't show this error, and how it's shared among the steps is unknown.", "A random 162 steps were searched again on PET-MAD alone, about three times as hard and from another seed. In rev-vdW-DF2 its top was over 0.1 eV lower (about 14% of a typical barrier) in 24, and that much higher in 11. Only 10 of the lower ones were converged saddles that lead to the products, and those were at most 0.5 eV lower.", "As a test of the program alone, VASP made r²SCAN+rVV10 single points on the same structures for 1099 steps of smaller fragments without spin. Its barriers differed from our DFT code's by a mean 0.004 eV (0.6% of their mean size), and by at most 0.03."], "outcome": "The top is a saddle that was converged on DFT's forces, with a negative curvature along its mode. DFT relaxations from its two sides gave the structures before and after it. Those could stop at 0.05 eV/Å, so either may be a shelf and no true minimum.", "top_above_the_reactants_eV": {"rev-vdW-DF2": 0.93, "r²SCAN+rVV10": 0.95, "optB88-vdW": 0.91, "RPBE": 1.11, "range": "0.20 eV, 21% of their mean size (0.04 eV without RPBE)"}, "reaction_energy_eV": {"rev-vdW-DF2": -0.01, "r²SCAN+rVV10": 0.05, "optB88-vdW": -0.03, "RPBE": 0.0, "range": "0.08 eV, of values near zero (0.08 eV without RPBE)", "signs": "too near zero to tell"}, "rates": {"about": "By transition-state theory, at kT/h over the highest in free energy of the top and the two sides, with no tunnelling, diffusion or count of equivalent paths. Where two fragments meet, a constant is per site, and is to be multiplied by both coverages. The adsorbate's atoms vibrate harmonically on a rigid slab, with imaginary modes and those under 50 cm⁻¹ raised to that, which understates the entropy of what is loosely bound.", "°C": [200, 300, 400], "forward": {"rev-vdW-DF2_zero_point_change_to_the_top_eV": -0.02, "rev-vdW-DF2_prefactor_over_the_top_at_300_°C_per_s": "3.3e+12", "log10_rate_constant_per_s": {"rev-vdW-DF2": [2.8, 4.5, 5.7], "r²SCAN+rVV10": [2.6, 4.3, 5.6], "optB88-vdW": [3.0, 4.7, 5.9], "RPBE": [1.0, 3.0, 4.4], "range": [2.0, 1.7, 1.5], "range_without_RPBE": [0.4, 0.4, 0.3]}}, "backward": {"rev-vdW-DF2_zero_point_change_to_the_top_eV": -0.02, "rev-vdW-DF2_prefactor_over_the_top_at_300_°C_per_s": "1.1e+12", "log10_rate_constant_per_s": {"rev-vdW-DF2": [2.3, 4.0, 5.2], "r²SCAN+rVV10": [2.6, 4.3, 5.4], "optB88-vdW": [2.2, 3.9, 5.2], "RPBE": [0.5, 2.5, 4.0], "range": [2.1, 1.8, 1.4], "range_without_RPBE": [0.4, 0.4, 0.2]}}}, "in_rev-vdW-DF2": {"apart": {"Ta((CH3)3CN)(NH3)*": "Ta to 2 N and 4 Ta; H to 1 Ta; N to 1 Ta", "Ta(NH3)*": "Ta to 2 N and 4 Ta", "(CH3)3CN*": "N to 3 Ta"}, "along_the_path": {"before": {"eV_against_the_top_on_the_structures_mesh": -0.47, "parting_Ta1–N15_Å": 2.16, "bonded": "Ta to 2 N and 4 Ta; C to 1 Ta; N to 2 Ta"}, "top": {"eV_against_the_top_on_the_structures_mesh": 0.0, "parting_Ta1–N15_Å": 3.07, "bonded": "Ta to 2 N and 4 Ta; N to 2 Ta"}, "after": {"eV_against_the_top_on_the_structures_mesh": -0.48, "parting_Ta1–N15_Å": 4.02, "bonded": "Ta to 2 N and 4 Ta; N to 2 Ta"}}, "at_the_top": {"bonds_to_the_slab_Å": {"Ta1–N(s)": [2.04, 2.05], "Ta1–Ta(s)": [2.73, 2.91, 2.95, 3.52], "N15–Ta(s)": [2.04, 2.14]}, "own_bonds_Å": {"C2–C6": 1.54, "C6–C7": 1.53, "C6–C11": 1.54, "C6–N15": 1.47, "Ta1–N16": 2.3}, "bader_charge_e": 0.05, "bader_charges_e": {"Ta1": 1.1, "C2": -0.06, "C6": 0.39, "C7": -0.01, "C11": 0.01, "N15": -1.32, "N16": -1.13}, "work_function_eV": {"clean": 4.28, "with_it": 2.53}, "d_band_centre_of_the_bonded_atoms_when_clean_eV": 0.92, "largest_move_of_a_slab_atom_Å": 0.2, "wavenumbers_cm-1": "22 49 69 72 90 111 130 142 155 171 206 250 272 303 315 337 348 385 446 477 488 577 597 755 874 881 919 954 988 998 1147 1164 1184 1189 1317 1327 1353 1408 1412 1419 1435 1438 1477 1534 1579 2783 2868 2904 2940 2945 2970 2983 2985 2989 3250 3359 3394", "structure_Å": "Ta1 0.00 0.00 0.98; C2 -3.99 2.67 2.17; H3 -4.21 2.88 3.22; H4 -4.95 2.57 1.64; H5 -3.45 3.59 1.82; C6 -3.11 1.41 1.99; C7 -1.89 1.54 2.92; H8 -1.36 0.57 2.96; H9 -2.19 1.77 3.95; H10 -1.21 2.33 2.56; C11 -3.91 0.18 2.42; H12 -4.86 0.11 1.86; H13 -4.17 0.22 3.49; H14 -3.33 -0.74 2.24; N15 -2.74 1.33 0.57; N16 1.17 0.09 2.96; H17 1.86 -0.66 2.88; H18 0.73 0.06 3.89; H19 1.70 0.97 2.87; Ta(s) -1.96 0.38 -1.18; Ta(s) 0.07 3.01 -0.84; Ta(s) 0.12 -2.26 -0.84; N(s) 0.10 0.94 -0.83; Ta(s) 2.27 0.29 -0.52; N(s) -1.41 -1.24 0.20; Ta(s) -3.17 3.02 -0.49"}}, "doubts": ["Some of these results are doubtful; see the notes after them."], "notes_on_the_results": {"doubts": ["On a rigid slab the saddle has no imaginary mode, so its lowest one is left out of the rates."]}, "run_times": ["a search for a fragment's poses with the learned potential PET-MAD (115 atoms): 882 s on 16 vCPUs (AMD EPYC).", "a search for a step's saddles with the learned potential PET-MAD (115 atoms): 2,462 s on 16 vCPUs (Intel Xeon).", "rev-vdW-DF2 search for a saddle and its ends in our DFT code, with the learned potential PET-MAD choosing the steps, 2 runs (115 atoms): 1,977 to 7,668 s each on 16 vCPUs (AMD EPYC, Intel Xeon).", "rev-vdW-DF2 relaxation of a slab in our DFT code (96 atoms): 72 s on 16 vCPUs (AMD EPYC).", "rev-vdW-DF2 single point on a slab in our DFT code, with a search for lower electronic states, 3 runs (96 to 115 atoms): 88 to 1,744 s each on 16 vCPUs (AMD EPYC, Intel Xeon).", "r²SCAN+rVV10 single point on a slab in our DFT code, with a search for lower electronic states, 2 runs (96 to 115 atoms): 280 to 899 s each on 16 vCPUs (AMD EPYC, Intel Xeon).", "optB88-vdW single point on a slab in our DFT code, with a search for lower electronic states, 2 runs (96 to 115 atoms): 127 to 365 s each on 16 vCPUs (Intel Xeon).", "RPBE single point on a slab in our DFT code, with a search for lower electronic states, 2 runs (96 to 115 atoms): 103 to 107 s each on 16 vCPUs (AMD EPYC, Intel Xeon).", "searches for saddles and their ends with a learned potential, and not DFT (115 atoms): 28 s on one shared H100.", "rev-vdW-DF2 force constants of an adsorbate by finite differences in our DFT code, 4 runs (115 atoms): 698 to 3,910 s each on 16 vCPUs (AMD EPYC, Intel Xeon)."]}